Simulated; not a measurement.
{"formula": "BaB2C2", "space_group": "I4/mcm", "property": "refractive index and optical absorption", "method": {"name": "r²SCAN by independent particles, moved to HSE06's gap, without excitons, local fields, phonons or spin–orbit coupling", "program": "dft", "known_error": "In our tests on 54 crystals with direct gaps over 1.2 eV, it missed the refractive index measured below the gap by 3% on average, while Abbe numbers were about a quarter too high, and absorption near the edge was often only half the measured."}, "notes": ["Coordinates of k are in the reciprocal axes of the conventional cell."], "caution": "Some of these results are doubtful; see the notes after them.", "structure": {"cell": {"a": 5.424, "c": 9.043}, "sites": [["Ba", "4a", 0, 0, 0.25], ["B", "8h", 0.1403, 0.6403, 0], ["C", "8h", 0.3425, 0.8425, 0]], "relaxed_in": "r²SCAN", "starting_structure": "a calculated one from the Open Quantum Materials Database"}, "values": {"refractive_index_at_long_wavelengths": 3.27, "electronic_permittivity": 10.7, "refractive_index_at_589_nm": 1.98, "refractive_index_at_589_nm_by_polarisation": {"across c": 1.99, "along c": 2.45}, "birefringence_at_long_wavelengths": 0.899, "birefringence_at_589_nm": 0.462, "abbe_number": null, "onset_of_direct_absorption_at_1_per_μm_eV": 1.44, "onset_above_band_gap_eV": 1.04, "onset_of_direct_absorption_at_10_per_μm_eV": 1.55, "direct_absorption_at_589_nm_per_μm": 37, "efficiency_of_an_ideal_solar_cell_0.5_μm_thick_by_direct_absorption_percent": 4.8}, "ground_state": {"method": "r²SCAN", "program": "dft", "energy_above_hull_meV_per_atom": 29, "magnetic_order": "none"}, "notes_on_the_results": {"notes": ["Every transition is moved up by 0.58 eV, which makes the least direct gap 0.88 eV, as in HSE06. The band gap in HSE06 is 0.41 eV, and without phonons nothing is absorbed between the two.", "The transition across r²SCAN's least direct gap, at the zone-boundary point k = (0, 0, 1), is forbidden or nearly so: its Kane energy 2|p|²/m is under 0.01 eV. The first transition at that point whose mean Kane energy is 1 eV or more lies 1.76 eV higher.", "Direct absorption that is under 1 per μm, but can still matter in a thick piece, begins at the least direct gap of 0.88 eV.", "Some polarisation reaches 1 per μm at 1.44 eV, and at 1.55 eV all of them do, a spread of 0.11 eV. By axis, it is first reached at 1.44 eV across c and 1.55 eV along c.", "Up to 8 eV, the mean ε₂, smoothed by 0.1 eV, has peaks of 26 at 1.7 eV, 5.0 at 4.5 eV and 4.4 at 5.3 eV.", "Light of 589 nm lies above the direct gap, so the index there is the real part of a complex one, which we haven't tested and which can change fast with the wavelength. The mean index doesn't rise from 656 nm to 486, where it is 2.26 and 2.06, so it has no Abbe number.", "Sunlight (AM1.5G) offers 66.9 mA/cm² above the band gap of 0.41 eV, of which a film 500 nm thick on a mirror, with no reflection at its front, absorbs 35.4 by direct transitions. With only the radiative loss of a perfect absorber with that gap, a film's efficiency would be 4.8%. With so indirect a gap a real film also absorbs with a phonon's help, as silicon does, and could be far more efficient. That is as uncertain as the absorption near the edge.", "The shift exceeds the gap that it corrects, so the strength of the absorption near the edge is uncertain.", "The onsets share the error of HSE06's gap. In our tests on 27 semiconductors to which it gave under 1 eV, HSE06 missed the measured gap by 0.2 eV on average.", "The remaining notes are on the crystal's structure and ground state.", "In r²SCAN, a gap as narrow as this crystal's is often half the real one, or less."]}, "run_times": {"this_property": ["HSE06 single point with band energies, 4 runs (10 atoms, 5×5×5 k-mesh): from 18 s to 21 s (both of those: bands at 6 k-points) on 16 vCPUs (AMD EPYC), summing to 77 s.", "r²SCAN single point with independent-particle optics, 2 runs (10 atoms, 245 k-points): 6 s (1 k-point for the optics, 23 empty bands) and 98 s (40 empty bands, k·p interpolation between the k-points) on 4 vCPUs (AMD EPYC).", "Together these used 27 vCPU-minutes."]}}